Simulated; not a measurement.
{"step": "Al(C2H5)I2* → AlI2* + C2H5*", "face": "γ-TiAl(110)", "about": "Part of a network of reactions for the thermal atomic layer deposition of TiAl on itself. The slab was cut from the crystal at rev-vdW-DF2's lattice (a = 2.808, c = 4.064 Å), and is 8.4 Å thick, with its lowest 57% of atoms held and Al outermost. Its indices are those of the usual four-atom cell, whose a is √2 times that one. In rev-vdW-DF2 it had the lowest surface energy, by only 1 to 3%, of 8 endings of 5 low-index faces that aren't polar, each in its smallest cell, at chemical potentials midway between those of the film's equilibria with its two neighbouring solids. In rev-vdW-DF2's tests of this slab with Cl, CO and an adatom, a finer k-mesh than the energies' moved an energy of adsorption by up to 0.02 eV (1.3%), a wider cell (where the site was the same) by 0.02 eV (1.4%), and more held layers by 0.09 eV (6.0%), where the percentages are of those energies' mean size. The film is taken to be this form of the crystal, though it may grow in another, or be amorphous. The clean slab has no moment in rev-vdW-DF2, but r²SCAN+rVV10 has a magnetic state that is 5 meV an atom lower, which isn't used.", "method": "Plane-wave PAW DFT in our DFT code. rev-vdW-DF2 made the structures and vibrations, from starts that learned potentials proposed, and r²SCAN+rVV10, optB88-vdW and RPBE are single points on those structures. optB88-vdW is close kin to rev-vdW-DF2, so their agreement shows little, and RPBE has no dispersion, so it binds large fragments too weakly. A star marks what is adsorbed. Each fragment is alone in its cell on a clean face, where a film that grows is crowded and rough. Energies are electronic, with no zero-point energy unless they say so. The slab is Al48Ti36, with its lowest 48 atoms held, in a cell of 1.37 nm² by 25 Å, with a dipole correction. Its k-mesh is 2×2 shifted for structures and 3×3 for energies, which are extrapolated from a Gaussian smearing of 0.2 eV. Each energy had a search for lower electronic states. rev-vdW-DF2's also tested for a magnet, and the other methods have spin only where it found one. Wavenumbers are with the slab held still, so by the reduced mass the stretch of a bond to one of its atoms is too low, by up to about half where that atom is much the lighter. Reactants and products are each at their lowest found, and apart, from runs that aren't among those timed here. Free molecules and solids were relaxed in rev-vdW-DF2 too, in cells and meshes of their own, and each method has one cutoff for them and the slab. Atoms count as bonded within 1.22 times the sum of their covalent radii plus 0.1 Å, and hollows of different stacking aren't told apart.", "search": "The learned potential PET-MAD began 18 scans and 40 guesses with the bonds half made, and refined the lowest, which it also tried at 24 other places. Another learned potential climbed from 32 copies of the lowest tops. DFT tried 1 of the lowest paths, and a lower one may exist. Moves between sites and conformers are taken to be faster than the step. One calculator jumped between all these structures, which is the likely cause of any warning on its trajectory's energy.", "known_errors": ["Against 15 barriers of small molecules on Ru, Rh, Ir and NiAl, derived from measurements (three are those of functionals that match molecular beams, one of them RPBE), the mean absolute error was 0.41 eV (46% of the mean size) in rev-vdW-DF2, 0.50 (55%) in r²SCAN+rVV10, 0.35 (39%) in optB88-vdW and 0.16 (18%) in RPBE. On average rev-vdW-DF2 put the 7 from the gas 0.56 eV (77%) too low, the 5 splittings on the surface 0.29 eV (31%) too low and the 3 recombinations 0.28 eV (22%) too high. In rev-vdW-DF2, 29 differences between them of over 0.2 eV (0.87 on average) were 58% off, and 86% had the right sign. So rev-vdW-DF2 missed our pass mark (0.2 eV and 25%, with differences under 50% off and 85% right in sign). RPBE met it. Trends between faces are barely tested. No measured case had a halogen, a precursor or a large ligand, or was on Mo or a silicide.", "In all 26 whole reactions that were checked against tabulated enthalpies (of metal halides, carbonyls and RuO₄), all four methods put the way from the gaseous precursor to the film too far uphill, by a mean 1.6 to 1.9 eV a molecule (47% to 57% of the mean size). Their spread doesn't show this error, and how it's shared among the steps is unknown.", "A random 162 steps were searched again on PET-MAD alone, about three times as hard and from another seed. In rev-vdW-DF2 its top was over 0.1 eV lower (about 14% of a typical barrier) in 24, and that much higher in 11. Only 10 of the lower ones were converged saddles that lead to the products, and those were at most 0.5 eV lower.", "As a test of the program alone, VASP made r²SCAN+rVV10 single points on the same structures for 1099 steps of smaller fragments without spin. Its barriers differed from our DFT code's by a mean 0.004 eV (0.6% of their mean size), and by at most 0.03."], "outcome": "The top is a saddle that was converged on DFT's forces, with a negative curvature along its mode. DFT relaxations from its two sides gave the structures before and after it. Those could stop at 0.05 eV/Å, so either may be a shelf and no true minimum.", "top_above_the_reactants_eV": {"rev-vdW-DF2": 0.24, "r²SCAN+rVV10": 0.23, "optB88-vdW": 0.26, "RPBE": 0.33, "range": "0.10 eV, 38% of their mean size (0.03 eV without RPBE)"}, "top_above_the_free_molecule_eV": {"rev-vdW-DF2": -1.73, "r²SCAN+rVV10": -1.86, "optB88-vdW": -1.71, "RPBE": -0.65, "range": "1.21 eV, 81% of their mean size (0.15 eV without RPBE)", "signs": "agree"}, "reaction_energy_eV": {"rev-vdW-DF2": 0.15, "r²SCAN+rVV10": 0.18, "optB88-vdW": 0.15, "RPBE": 0.05, "range": "0.13 eV, 98% of their mean size (0.03 eV without RPBE)", "signs": "agree"}, "rates": {"about": "By transition-state theory, at kT/h over the highest in free energy of the top and the two sides, with no tunnelling, diffusion or count of equivalent paths. Where two fragments meet, a constant is per site, and is to be multiplied by both coverages. The adsorbate's atoms vibrate harmonically on a rigid slab, with imaginary modes and those under 50 cm⁻¹ raised to that, which understates the entropy of what is loosely bound.", "°C": [200, 300, 400], "forward": {"rev-vdW-DF2_zero_point_change_to_the_top_eV": -0.01, "rev-vdW-DF2_prefactor_over_the_top_at_300_°C_per_s": "1.0e+12", "log10_rate_constant_per_s": {"rev-vdW-DF2": [9.5, 10.0, 10.3], "r²SCAN+rVV10": [9.7, 10.1, 10.4], "optB88-vdW": [9.3, 9.8, 10.1], "RPBE": [8.6, 9.2, 9.6], "range": [1.1, 0.9, 0.8], "range_without_RPBE": [0.4, 0.3, 0.3]}}, "backward": {"rev-vdW-DF2_zero_point_change_to_the_top_eV": 0.0, "rev-vdW-DF2_prefactor_over_the_top_at_300_°C_per_s": "6.2e+11", "log10_rate_constant_per_s": {"rev-vdW-DF2": [10.9, 11.0, 11.1], "r²SCAN+rVV10": [11.3, 11.4, 11.4], "optB88-vdW": [10.6, 10.8, 11.0], "RPBE": [8.8, 9.3, 9.7], "range": [2.5, 2.1, 1.7], "range_without_RPBE": [0.7, 0.6, 0.4]}}, "from_the_gas": {"about": "Of an ideal gas that is trapped at every collision, and then either leaves or takes this step, on 15 sites a nm².", "collisions_per_site_and_s_at_10_Pa": [4600.0, 4200.0, 3800.0], "log10_chance_per_collision": {"rev-vdW-DF2": [0.0, 0.0, 0.0], "r²SCAN+rVV10": [0.0, 0.0, 0.0], "optB88-vdW": [0.0, 0.0, 0.0], "RPBE": [-0.1, -0.7, -1.4], "range": [0.1, 0.7, 1.4], "range_without_RPBE": [0.0, 0.0, 0.0]}}}, "in_rev-vdW-DF2": {"apart": {"Al(C2H5)I2*": "Al to 4 Al and 1 Ti; I to 1 Al (×2)", "AlI2*": "Al to 4 Al and 1 Ti; I to 1 Al (×2)", "C2H5*": "C to 1 Al"}, "along_the_path": {"before": {"eV_against_the_top_on_the_structures_mesh": 0.0, "parting_Al1–C2_Å": 2.38, "bonded": "Al to 4 Al and 1 Ti; C to 1 Al; I to 1 Al (×2)"}, "top": {"eV_against_the_top_on_the_structures_mesh": 0.0, "parting_Al1–C2_Å": 2.53, "bonded": "Al to 4 Al and 1 Ti; C to 1 Al; I to 1 Al (×2)"}, "after": {"eV_against_the_top_on_the_structures_mesh": -0.05, "parting_Al1–C2_Å": 3.3, "bonded": "Al to 4 Al and 1 Ti; C to 1 Al; I to 1 Al (×2)"}}, "at_the_top": {"bonds_to_the_slab_Å": {"Al1–Ti(s)": [2.64], "Al1–Al(s)": [2.65, 2.82, 2.91, 3.04], "C2–Al(s)": [2.11], "I9–Al(s)": [2.91], "I10–Al(s)": [3.01]}, "own_bonds_Å": {"Al1–C2": 2.53, "C2–C5": 1.54, "Al1–I9": 2.7, "Al1–I10": 2.7}, "bader_charge_e": -1.37, "bader_charges_e": {"Al1": 0.82, "C2": -0.73, "C5": 0.02, "I9": -0.71, "I10": -0.69}, "work_function_eV": {"clean": 4.29, "with_it": 4.52}, "d_band_centre_of_the_bonded_atoms_when_clean_eV": 1.13, "largest_move_of_a_slab_atom_Å": 0.3, "wavenumbers_cm-1": "21 25 39 47 70 75 81 96 130 174 212 242 264 300 377 533 884 943 964 1164 1217 1354 1363 1429 1441 2865 2913 2918 2975 2990", "structure_Å": "Al1 0.00 0.00 1.40; C2 1.78 1.52 2.36; H3 1.48 2.58 2.43; H4 1.06 1.03 3.04; C5 3.17 1.29 2.97; H6 3.93 1.91 2.47; H7 3.49 0.24 2.86; H8 3.19 1.53 4.04; I9 -1.95 0.99 2.99; I10 1.06 -1.97 2.91; Ti(s) -0.14 -0.11 -1.24; Al(s) 1.94 -1.55 0.06; Al(s) -2.22 -1.52 -0.02; Al(s) 1.99 1.33 0.27; Al(s) -2.26 1.29 0.11"}}, "notes": ["No barrier was sought between the gas and its adsorbed state."], "doubts": ["Some of these results are doubtful; see the notes after them."], "notes_on_the_results": {"doubts": ["On a rigid slab the saddle has no imaginary mode, so its lowest one is left out of the rates."]}, "run_times": ["a search for a fragment's poses with the learned potential PET-MAD (94 atoms): 1,901 s on 16 vCPUs (Intel Xeon).", "a search for a step's saddles with the learned potential PET-MAD (94 atoms): 2,030 s on 16 vCPUs (Intel Xeon).", "rev-vdW-DF2 search for a saddle and its ends in our DFT code, with the learned potential PET-MAD choosing the steps (94 atoms): 327 s on 16 vCPUs (Intel Xeon).", "rev-vdW-DF2 relaxation of a slab in our DFT code (84 atoms): 24 s on 16 vCPUs (AMD EPYC).", "rev-vdW-DF2 single point on a slab in our DFT code, with a search for lower electronic states, 3 runs (84 to 94 atoms): 22 to 284 s each on 16 vCPUs (AMD EPYC).", "r²SCAN+rVV10 single point on a slab in our DFT code, with a search for lower electronic states, 2 runs (84 to 94 atoms): 85 to 269 s each on 16 vCPUs (AMD EPYC, Intel Xeon).", "optB88-vdW single point on a slab in our DFT code, with a search for lower electronic states, 2 runs (84 to 94 atoms): 35 to 219 s each on 16 vCPUs (AMD EPYC, Intel Xeon).", "RPBE single point on a slab in our DFT code, with a search for lower electronic states, 2 runs (84 to 94 atoms): 26 to 41 s each on 16 vCPUs (AMD EPYC).", "searches for saddles and their ends with a learned potential, and not DFT (94 atoms): 35 s on one shared H100.", "rev-vdW-DF2 force constants of an adsorbate by finite differences in our DFT code, 2 runs (94 atoms): 402 to 640 s each on 16 vCPUs (AMD EPYC, Intel Xeon)."]}